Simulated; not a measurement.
{"formula": "RbNaAg2Cl4", "space_group": "I222", "property": "refractive index and optical absorption", "method": {"name": "r²SCAN+rVV10 by independent particles, moved to HSE06's gap, without excitons, local fields, phonons or spin–orbit coupling", "program": "dft", "known_error": "In our tests on 54 crystals with direct gaps over 1.2 eV, it missed the refractive index measured below the gap by 3% on average, while Abbe numbers were about a quarter too high, and absorption near the edge was often only half the measured."}, "notes": ["The onsets share the error of HSE06's gap. In our tests on 80 compounds of Cu or Ag, HSE06 missed the measured gap by 0.35 eV on average, and was usually too narrow.", "Coordinates of k are in the reciprocal axes of the conventional cell.", "The remaining notes are on the crystal's structure and ground state.", "r²SCAN+rVV10 puts Cu's and Ag's filled d levels too high, so such a compound's gap is typically 1 to 2 eV too narrow, and can close."], "values": {"refractive_index_at_long_wavelengths": 1.79, "electronic_permittivity": 3.19, "refractive_index_at_589_nm": 1.83, "refractive_index_at_589_nm_by_polarisation": {"along a": 1.86, "along b": 1.85, "along c": 1.78}, "birefringence_at_long_wavelengths": 0.079, "birefringence_at_589_nm": 0.084, "abbe_number": 25, "onset_of_direct_absorption_at_1_per_μm_eV": 3.86, "onset_above_band_gap_eV": 1.03, "onset_of_direct_absorption_at_10_per_μm_eV": 4.69, "direct_absorption_at_589_nm_per_μm": 0, "efficiency_of_an_ideal_solar_cell_0.5_μm_thick_by_direct_absorption_percent": 0.1}, "structure": {"cell": {"a": 7.093, "b": 7.429, "c": 7.97}, "sites": [["Rb", "2a", 0, 0, 0], ["Na", "2c", 0, 0, 0.5], ["Ag", "4j", 0, 0.5, 0.1827], ["Cl", "8k", 0.2311, 0.2028, 0.3166]], "relaxed_in": "r²SCAN+rVV10", "starting_structure": "a calculated one from the Alexandria database"}, "ground_state": {"method": "r²SCAN+rVV10", "program": "dft", "energy_above_hull_meV_per_atom": 52, "magnetic_order": "none"}, "notes_on_the_results": {"notes": ["Every transition is moved up by 0.93 eV, which makes the least direct gap 3.79 eV, as in HSE06. The band gap in HSE06 is 2.84 eV, and without phonons nothing is absorbed between the two.", "The transition across r²SCAN+rVV10's least direct gap, at a point near k = (0, 0, 0.34), is weak: its Kane energy 2|p|²/m is 0.23 eV, as a mean over polarisations (0.00 along a, 0.00 along b and 0.70 along c). The first transition at that point whose mean Kane energy is 1 eV or more lies 1.64 eV higher.", "Some polarisation reaches 1 per μm at 3.80 eV, and at 4.03 eV all of them do, a spread of 0.23 eV. By axis, it is first reached at 4.03 eV along a, 3.96 eV along b and 3.80 eV along c.", "Up to 11 eV, the mean ε₂, smoothed by 0.1 eV, has peaks of 2.0 at 4.9 eV, 2.8 at 5.9 eV, 2.3 at 7.8 eV and 2.8 at 9.1 eV.", "Sunlight (AM1.5G) offers 2.8 mA/cm² above the band gap of 2.84 eV, of which a film 500 nm thick on a mirror, with no reflection at its front, absorbs 0.1 by direct transitions. With only the radiative loss of a perfect absorber with that gap, a film's efficiency would be 0.1%. With so indirect a gap a real film also absorbs with a phonon's help, as silicon does, and could be far more efficient."]}, "run_times": {"this_property": ["HSE06 single point with band energies (8 atoms, 45 k-points, bands at 2 k-points): 26 s on 16 vCPUs (Intel Xeon).", "r²SCAN+rVV10 single point with independent-particle optics (8 atoms, 96 k-points, 48-point k-mesh for the optics, 81 bands, k·p interpolation between the k-points): 38 s on 4 vCPUs (Intel Xeon).", "r²SCAN+rVV10 single point with independent-particle optics (8 atoms, 96 k-points, 1 k-point for the optics, 17 empty bands): 25 s on 4 vCPUs (Intel Xeon).", "Together these used 11 vCPU-minutes."]}}